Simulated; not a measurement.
{"series": "The size of Cd on a site of Al in metals", "what_changes": "the host", "about": "These values are gathered from the members' own records, and the series may have further members that aren't given here. A pair of members is compared in the methods that have both. The methods disagree on it if two put it in opposite orders, each by more than any stated margin, and it's otherwise too close to tell if one is within that margin. Signs are counted likewise. A percentage is null where the mean size is within the margin. Agreement between methods doesn't show that they're right.", "quantities": [{"quantity": "the relaxation volume, in Å³", "methods_and_checks": ["Plane-wave PAW DFT, from supercells' stresses, with each method on its own lattice. On about 4×4×4 k-points the main method (PBEsol, or RPBE in Fe, Co and Ni) missed 63 measured volumes of solutes and vacancies in elemental metals by just over 25% of their mean size on average, with every clear sign right, which narrowly fails a mark that was set beforehand. It was worst in iron and for both vacancies that were checked, whose contractions came out about twice the measured ones. No compound was checked. The series' departures from straight lines depend on the k-mesh, and are unsure."], "members": [{"member": "B2 NiAl", "PBEsol": 5.9, "r²SCAN": 6.3, "RPBE": 7.1}, {"member": "B2 RuAl", "PBEsol": 5.9, "r²SCAN": 6.2, "RPBE": 6.9}, {"member": "L1₂ Al3Sc", "PBEsol": 5.0, "r²SCAN": 5.7, "RPBE": 6.4}, {"member": "θ-phase CuAl2", "PBEsol": 5.1, "r²SCAN": 5.8, "RPBE": 6.8}], "agreement": {"margin": 0.7, "all methods": {"on_each_member's_sign": {"agree": 4, "disagree": 0}, "on_each_pair's_order": {"agree": 0, "disagree": 0, "too_close_to_tell": 6}}, "r²SCAN against PBEsol": {"on_each_member's_sign": {"agree": 4, "disagree": 0}, "on_each_pair's_order": {"agree": 0, "disagree": 0, "too_close_to_tell": 6}, "mean_difference": 0.525, "mean_absolute_difference_as_percent_of_the_mean_size": 9.6, "mean_absolute_difference_in_changes_between_members_as_percent_of_their_mean_size": null}, "RPBE against PBEsol": {"on_each_member's_sign": {"agree": 4, "disagree": 0}, "on_each_pair's_order": {"agree": 0, "disagree": 0, "too_close_to_tell": 6}, "mean_difference": 1.32, "mean_absolute_difference_as_percent_of_the_mean_size": 24.2, "mean_absolute_difference_in_changes_between_members_as_percent_of_their_mean_size": null}}}]}